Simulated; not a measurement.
{"material": "amorphous SiO₂/largely crystalline HfO₂ with an oxide layer of 75% Po and 25% Ta", "family": "dipole layers between amorphous silica and largely crystalline hafnia", "design": {"dopant": "Po", "codopant": "Ta", "share": 25}, "added_cations_1e14_per_cm2": {"Po": 5.44, "Ta": 1.81}, "method": "Learned potentials made this structure. NEP89 quenched the two films, and PET-MAD relaxed them, and then, with every mass set to 25 u, melted the middle of the stack at 5000 K, held it at 3200 K for 4.5 ps, cooled it to 1400 K in 9 ps and then to 100 K, and relaxed it. r²SCAN at 500 eV (PAW, Γ point, dipole correction) then relaxed it for up to 12 steps, towards 0.12 eV/Å. Atoms tagged 0 stayed where the potentials put them, and those tagged 2 moved as one body. The undoped stacks' and crystalline oxides' values were calculated beforehand in the DFT code, with the same PAW files. A threshold shift is the vacuum step of a blank, which is the same stack with a layer of HfO₂, less this stack's.", "check_against_measurements": "This method missed its check: for six elements, differences between mean shifts were 0.32 V off, where 0.25 was allowed and predicting no change gives 0.44. That supports a large change's direction, and not its size. The other quantities are unchecked. No measured shift was compared for Po.", "limits": "There is no silicon channel, gate metal or fixed charge, and the layer was put at the interface by hand. The potentials have no explicit long-range electrostatics. PET-MAD's energies favour large dipoles more than r²SCAN's do, so it probably exaggerates differences between layers. The slab's free faces can set its gap. The melt's height is fixed by an assumed volume for each oxide, which the added thickness mostly repeats.", "note": "This is one small glass. Its step scatters from glass to glass by 0.6 to 1.2 V, depending on the layer, so only the mean of many is a prediction. A state's shares are as the DFT code divides it among the atoms, and another division would give other shares.", "zero_of_the_shifts": "The blank only adds HfO₂ to HfO₂, which should shift nothing, yet its vacuum step lies 0.26 ± 0.05 V from that of the stack with no layer, for an unknown cause. So the zero of these shifts is unsure by about that much, and those from the blank were mostly more negative than the measured ones.", "threshold_shift_of_all_cells_V": {"mean": -0.857, "standard_error": 0.063, "cells": 126, "mean_from_the_stack_with_no_layer": -0.587}, "r2SCAN": {"vacuum_step_hafnia_less_silica_eV": -1.017, "slab_gap_eV": 2.939, "highest_filled_state_shares": {"O": 0.86, "Si": 0.01, "Hf": 0.02, "Po": 0.1, "Ta": 0.0}, "lowest_empty_state_shares": {"O": 0.49, "Si": 0.02, "Hf": 0.06, "Po": 0.43, "Ta": 0.0}, "threshold_shift_V": -0.273, "largest_force_left_eV_per_angstrom": 0.402, "dopants": {"Po": {"effective_coordination_number": 4.03, "oxygen_bond_angstrom": 2.104, "share_of_its_oxygens_on_Si": 0.36, "share_of_its_oxygens_on_Hf": 0.59}, "Ta": {"effective_coordination_number": 5.22, "oxygen_bond_angstrom": 1.962, "share_of_its_oxygens_on_Si": 0.09, "share_of_its_oxygens_on_Hf": 0.91}}, "Si_O_Si_bridges": 42, "oxygens_on_one_Si": 12, "O_O_bonds": 0}, "structure_from_the_learned_potentials": {"cell_angstrom": [10.5, 10.5, 30.0], "elements": "O O O Si O Si Si Si Si O O O Si O O Si O O Si O Si O O Si O Si O Si O Si O O O O O Si O O Si O Si O O O O O O Si O O O O O O O Si O Si Si Si Si O Si O O O O O Si O O O O Hf O Hf Hf O O O O O O O O O Hf Hf O O O Hf O Hf O O O O Hf O Hf O O O Hf O Hf Hf O O O O Hf Hf Hf O Hf Hf O Hf O O O Hf Hf Hf O O O Hf O Hf O O O O O O O O Hf O O O O Po O O Po Ta O O O Po O O O Po O Po O O Po O O Ta O O O", "tags": "1010011110010111110000110000100011111101010100100001000111101011010101002212212212222111212111222221221121112122122111121111221212211121211112221111111111111111111111111", "positions_angstrom": [[2.53, 4.662, 10.621], [8.64, 5.703, 7.714], [1.92, 9.74, 9.356], [5.654, 4.928, 6.904], [6.681, 10.021, 9.014], [6.149, 1.035, 9.28], [9.326, 4.532, 11.082], [5.149, 1.852, 18.256], [1.425, 4.685, 9.425], [6.353, 4.644, 8.351], [8.553, 8.902, 7.596], [8.834, 3.26, 11.99], [1.719, 0.686, 8.695], [0.474, 0.383, 11.862], [9.421, 6.076, 11.665], [9.564, 10.227, 11.414], [5.443, 9.998, 12.214], [4.652, 0.6, 19.132], [2.967, 1.622, 6.126], [2.766, 3.223, 5.815], [8.082, 9.222, 9.093], [2.188, 3.916, 8.184], [7.97, 7.875, 10.028], [1.747, 1.298, 11.474], [8.873, 7.211, 5.567], [7.969, 4.474, 8.561], [9.904, 9.843, 5.555], [2.728, 4.519, 6.768], [7.374, 7.433, 12.67], [0.227, 0.651, 6.096], [0.451, 7.987, 6.936], [4.494, 1.259, 5.632], [1.372, 5.232, 12.928], [9.214, 10.167, 9.83], [8.064, 4.669, 10.111], [2.652, 8.311, 9.629], [1.605, 1.714, 9.927], [4.269, 8.82, 17.142], [8.563, 2.838, 6.173], [1.806, 2.667, 12.334], [8.208, 5.837, 6.143], [4.755, 0.882, 10.08], [2.876, 1.287, 7.72], [6.439, 1.256, 17.31], [8.455, 3.114, 7.787], [5.592, 3.574, 6.039], [6.88, 0.509, 14.961], [9.53, 8.482, 6.382], [0.432, 0.506, 7.712], [6.58, 5.996, 6.096], [1.726, 0.815, 5.434], [1.896, 7.53, 10.836], [4.114, 5.325, 7.03], [0.811, 6.047, 8.723], [7.326, 1.817, 5.758], [8.469, 7.483, 11.541], [3.021, 0.328, 11.837], [7.106, 1.883, 15.884], [4.326, 10.166, 11.047], [1.43, 6.865, 7.471], [7.727, 2.049, 11.725], [1.761, 5.754, 6.32], [2.435, 4.221, 12.192], [0.102, 4.088, 10.191], [8.563, 4.352, 5.487], [2.913, 7.564, 13.899], [5.712, 1.647, 7.871], [4.1, 8.79, 10.233], [5.797, 2.002, 6.3], [9.575, 8.681, 11.914], [2.737, 7.598, 8.101], [9.898, 2.016, 5.792], [8.144, 3.039, 22.753], [9.618, 10.038, 24.137], [6.458, 2.207, 12.682], [9.619, 3.038, 24.138], [1.78, 8.288, 23.034], [9.286, 7.091, 17.541], [0.413, 4.786, 24.505], [2.893, 6.538, 22.75], [4.308, 5.707, 16.719], [5.614, 6.54, 22.556], [8.472, 1.289, 24.566], [3.221, 4.788, 24.564], [8.142, 6.541, 22.754], [6.144, 2.985, 15.278], [0.457, 10.121, 20.219], [6.276, 9.328, 16.484], [0.413, 8.289, 24.508], [4.442, 8.262, 20.032], [5.613, 10.038, 22.556], [10.353, 8.548, 16.473], [1.472, 4.847, 21.002], [2.989, 8.961, 15.375], [0.367, 3.037, 22.55], [5.662, 1.288, 24.513], [2.896, 3.038, 22.749], [8.473, 8.29, 24.566], [4.367, 3.037, 24.14], [8.026, 4.999, 16.23], [7.031, 1.289, 23.041], [3.22, 1.289, 24.563], [9.861, 7.348, 14.868], [6.559, 9.282, 18.57], [7.032, 4.789, 23.04], [0.027, 8.897, 18.591], [5.788, 6.573, 20.364], [0.542, 3.049, 20.374], [0.364, 10.037, 22.551], [1.977, 6.656, 18.983], [0.365, 6.539, 22.551], [8.474, 4.791, 24.565], [2.918, 8.497, 18.624], [7.029, 8.29, 23.043], [1.782, 4.786, 23.034], [2.197, 3.039, 19.093], [9.05, 0.995, 17.899], [8.441, 8.406, 18.968], [4.34, 5.437, 19.635], [4.364, 10.038, 24.141], [8.099, 3.216, 18.498], [7.124, 6.527, 18.871], [5.684, 3.016, 19.198], [5.743, 9.913, 20.323], [1.781, 1.289, 23.034], [9.618, 6.539, 24.137], [9.138, 2.579, 20.586], [5.662, 4.788, 24.51], [5.834, 5.731, 14.193], [4.365, 6.537, 24.14], [5.617, 3.037, 22.556], [8.498, 5.286, 18.06], [1.226, 2.627, 16.241], [3.966, 2.385, 17.298], [3.22, 8.288, 24.562], [4.882, 9.596, 14.88], [0.413, 1.289, 24.505], [6.98, 4.792, 20.9], [0.22, 1.57, 18.792], [10.211, 5.013, 19.297], [2.073, 1.558, 17.721], [2.892, 10.038, 22.75], [8.141, 10.039, 22.753], [5.661, 8.288, 24.515], [8.456, 9.655, 17.037], [4.6, 4.483, 14.953], [0.183, 0.246, 16.679], [2.146, 10.282, 18.864], [7.944, 6.326, 14.569], [7.327, 2.996, 20.274], [1.841, 8.121, 16.809], [7.021, 7.757, 15.689], [3.856, 4.179, 12.907], [5.196, 0.869, 13.724], [8.669, 1.994, 16.134], [6.935, 8.29, 20.906], [1.456, 8.314, 20.823], [1.18, 7.318, 12.896], [1.389, 1.283, 20.998], [3.056, 4.927, 18.213], [6.783, 1.219, 20.878], [8.464, 0.655, 12.139], [0.782, 1.091, 14.906], [7.214, 1.908, 10.163], [0.996, 9.372, 14.639], [0.55, 6.487, 20.396], [9.399, 7.305, 20.412], [8.928, 10.344, 19.712], [2.65, 0.536, 15.64]]}, "structure_after_r2SCAN": {"cell_angstrom": [10.5, 10.5, 30.0], "elements": "O O O Si O Si Si Si Si O O O Si O O Si O O Si O Si O O Si O Si O Si O Si O O O O O Si O O Si O Si O O O O O O Si O O O O O O O Si O Si Si Si Si O Si O O O O O Si O O O O Hf O Hf Hf O O O O O O O O O Hf Hf O O O Hf O Hf O O O O Hf O Hf O O O Hf O Hf Hf O O O O Hf Hf Hf O Hf Hf O Hf O O O Hf Hf Hf O O O Hf O Hf O O O O O O O O Hf O O O O Po O O Po Ta O O O Po O O O Po O Po O O Po O O Ta O O O", "tags": "1010011110010111110000110000100011111101010100100001000111101011010101002212212212222111212111222221221121112122122111121111221212211121211112221111111111111111111111111", "positions_angstrom": [[2.504, 4.63, 10.63], [8.64, 5.703, 7.714], [1.938, 9.748, 9.35], [5.654, 4.928, 6.904], [6.681, 10.021, 9.014], [6.156, 1.042, 9.279], [9.339, 4.526, 11.059], [5.614, 1.37, 18.099], [1.422, 4.682, 9.42], [6.353, 4.644, 8.351], [8.553, 8.902, 7.596], [8.797, 3.292, 12.003], [1.719, 0.686, 8.695], [0.508, 0.355, 11.877], [9.482, 6.076, 11.607], [9.588, 10.22, 11.408], [5.506, 9.852, 12.158], [5.102, 0.139, 19.001], [2.967, 1.622, 6.126], [2.766, 3.223, 5.815], [8.082, 9.222, 9.093], [2.188, 3.916, 8.184], [7.968, 7.894, 10.066], [1.8, 1.251, 11.479], [8.873, 7.211, 5.567], [7.969, 4.474, 8.561], [9.904, 9.843, 5.555], [2.728, 4.519, 6.768], [7.506, 7.294, 12.761], [0.227, 0.651, 6.096], [0.451, 7.987, 6.936], [4.494, 1.259, 5.632], [1.255, 5.107, 12.904], [9.233, 10.15, 9.828], [8.067, 4.675, 10.107], [2.661, 8.304, 9.62], [1.623, 1.698, 9.945], [4.686, 8.316, 17.048], [8.563, 2.838, 6.173], [1.908, 2.598, 12.366], [8.208, 5.837, 6.143], [4.786, 0.893, 10.12], [2.876, 1.287, 7.72], [6.915, 0.734, 17.189], [8.455, 3.114, 7.787], [5.592, 3.574, 6.039], [7.286, 0.11, 14.788], [9.53, 8.482, 6.382], [0.432, 0.506, 7.712], [6.58, 5.996, 6.096], [1.726, 0.815, 5.434], [1.918, 7.535, 10.807], [4.114, 5.325, 7.03], [0.811, 6.047, 8.723], [7.326, 1.817, 5.758], [8.507, 7.471, 11.56], [3.062, 0.265, 11.855], [7.589, 1.432, 15.771], [4.36, 10.134, 11.033], [1.43, 6.865, 7.471], [7.715, 2.052, 11.718], [1.761, 5.754, 6.32], [2.402, 4.198, 12.204], [0.09, 4.049, 10.155], [8.563, 4.352, 5.487], [3.065, 7.239, 13.789], [5.712, 1.647, 7.871], [4.129, 8.796, 10.173], [5.797, 2.002, 6.3], [9.578, 8.691, 11.954], [2.737, 7.598, 8.101], [9.898, 2.016, 5.792], [8.593, 2.567, 22.614], [10.066, 9.566, 23.998], [6.425, 2.092, 12.677], [10.068, 2.566, 23.998], [2.229, 7.816, 22.895], [9.727, 6.641, 17.412], [0.862, 4.314, 24.366], [3.342, 6.066, 22.61], [4.333, 5.1, 16.211], [6.063, 6.068, 22.417], [8.921, 0.817, 24.427], [3.67, 4.316, 24.425], [8.591, 6.069, 22.614], [6.645, 2.601, 15.346], [0.911, 9.661, 20.118], [6.68, 8.887, 16.419], [0.862, 7.816, 24.369], [4.873, 7.803, 19.932], [6.062, 9.566, 22.417], [10.746, 8.139, 16.386], [1.929, 4.397, 20.853], [3.367, 8.522, 15.258], [0.816, 2.565, 22.41], [6.11, 0.816, 24.374], [3.344, 2.566, 22.61], [8.922, 7.818, 24.427], [4.816, 2.565, 24.0], [8.582, 4.582, 16.033], [7.479, 0.817, 22.902], [3.669, 0.817, 24.424], [10.252, 6.977, 14.733], [6.992, 8.803, 18.467], [7.481, 4.317, 22.9], [0.478, 8.392, 18.528], [6.24, 6.103, 20.201], [0.996, 2.608, 20.247], [0.813, 9.565, 22.411], [2.415, 6.165, 18.819], [0.814, 6.066, 22.412], [8.922, 4.319, 24.426], [3.336, 8.014, 18.523], [7.477, 7.817, 22.904], [2.231, 4.314, 22.895], [2.698, 2.612, 18.954], [9.485, 0.593, 17.855], [8.875, 7.918, 18.868], [4.87, 5.051, 19.213], [4.813, 9.566, 24.001], [8.539, 2.689, 18.323], [7.603, 6.04, 18.734], [6.138, 2.552, 19.027], [6.156, 9.438, 20.21], [2.23, 0.816, 22.894], [10.067, 6.066, 23.998], [9.581, 2.185, 20.425], [6.111, 4.315, 24.371], [6.234, 5.215, 14.019], [4.814, 6.065, 24.001], [6.065, 2.565, 22.416], [8.988, 4.812, 17.882], [1.712, 2.218, 16.186], [4.428, 1.846, 17.124], [3.669, 7.816, 24.423], [5.276, 9.189, 14.823], [0.861, 0.817, 24.366], [7.393, 4.321, 20.755], [0.685, 1.16, 18.686], [10.715, 4.532, 19.091], [2.544, 1.078, 17.636], [3.341, 9.566, 22.611], [8.59, 9.567, 22.614], [6.109, 7.816, 24.376], [8.905, 9.213, 16.942], [4.947, 3.918, 14.626], [0.659, -0.173, 16.657], [2.592, 9.813, 18.768], [8.218, 5.935, 14.441], [7.75, 2.529, 20.136], [2.236, 7.716, 16.705], [7.365, 7.254, 15.706], [3.826, 4.33, 12.901], [5.476, 0.509, 13.817], [9.168, 1.456, 15.987], [7.383, 7.816, 20.754], [1.921, 7.834, 20.68], [1.215, 7.212, 12.941], [1.846, 0.83, 20.856], [3.416, 4.442, 18.004], [7.236, 0.752, 20.724], [8.493, 0.674, 12.11], [1.162, 0.728, 14.901], [7.222, 1.924, 10.152], [1.303, 9.025, 14.567], [0.996, 6.025, 20.246], [9.82, 6.773, 20.288], [9.39, 9.889, 19.595], [3.054, 0.115, 15.439]]}, "run_times": ["melt and quench of 2 cells with the learned potential PET-MAD, 64 runs (169 atoms): 2,143 to 4,948 s each on 4 vCPUs (AMD EPYC, Intel Xeon).", "r²SCAN relaxation, 128 runs (169 atoms): 543 to 2,041 s each on 16 vCPUs (AMD EPYC, Intel Xeon).", "HSE06 single point, 4 runs (169 atoms): 779 to 1,603 s each on 16 vCPUs (AMD EPYC)."]}